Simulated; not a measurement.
{"formula": "GaP", "space_group": "F-43m", "property": "relaxed structure and ground state", "method": {"name": "rVV10", "program": "VASP 6.6.1", "in_general": "The crystal is relaxed with density functional theory in VASP, a plane-wave PAW code, using rVV10, a nonlocal van der Waals functional, with spin. DFT starts from a learned potential's guess (PET-MAD or PET-OMat) where that lies near the starting structure, and from the starting structure too where the guess goes far. A few collinear magnetic orders are tried wherever a moment survives, and the relaxation keeps the starting symmetry unless such an order lowers it. All this is at 0 K, for perfectly ordered crystals, without zero-point energy, spin–orbit coupling or a Hubbard U. VASP gives the energies, forces and stresses, and our own optimiser moves the atoms and the cell, with the stress corrected for the finite cutoff."}, "values": {"volume_Å3_per_atom": 21.12, "density_g_per_cm3": 3.96, "formation_energy_eV_per_atom": -0.418, "band_gap_eV": 1.31, "least_direct_gap_eV": 1.31, "magnetic_order": "none"}, "structure": {"cell": {"a": 5.528}, "sites": [["Ga", "4a", 0, 0, 0], ["P", "4c", 0.25, 0.25, 0.25]], "relaxed_in": "rVV10", "starting_structure": "a measured one from the Crystallography Open Database", "before_relaxation": {"space_group": "F-43m", "cell": {"a": 5.45}, "sites": [["Ga", "4a", 0, 0, 0], ["P", "4c", 0.25, 0.25, 0.25]]}}, "measured": ["Measured at an unlisted temperature: a = 5.450 Å (Wyckoff, Crystal Structures, volume 1, 1963; COD 9008846). The relaxed volume is 4.4% larger."], "notes_on_the_results": {"notes": ["Relaxed GaP: space group F-43m, 2 atoms in the primitive cell, 21.12 Å³ per atom, 3.96 g/cm³", "Neighbours: Ga has 4 P at 2.39 Å [GaP₄ tetrahedron]. P has 4 Ga at 2.39 Å. The shortest Ga–Ga distance is 3.91 Å.", "Formation energy: −0.418 eV per atom, from α-Ga (space group Cmce) and black P (space group Cmce; measured enthalpies start from red P or else from white P, which lies higher).", "Magnetism: no moments survive from a start with parallel spins.", "Band gap (rVV10): 1.31 eV, direct, at Γ."]}, "run_times": {"this_calculation": ["VASP, rVV10 single point, 2 runs (2 atoms): 10 s (5×5×5 k-mesh, spin-polarised, light settings) and 12 s (8×8×8 k-mesh) on 16 vCPUs (AMD EPYC).", "The learned potential PET-OMat, finite-difference Hessian to precondition DFT's relaxation (2 atoms): 9 s on 4 vCPUs (AMD EPYC).", "VASP, rVV10 relaxation (2 atoms, 5×5×5 k-mesh, 3 steps): 18 s on 16 vCPUs (Intel Xeon).", "VASP, rVV10 single point with band energies (2 atoms, 6×6×6 k-mesh, bands at 76 k-points): 16 s on 16 vCPUs (Intel Xeon).", "Together these used 16 vCPU-minutes."]}}